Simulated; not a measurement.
{"formula": "Cr5Rh6As", "space_group": "Immm", "property": "electric field gradients and quadrupole couplings", "method": {"name": "r²SCAN", "program": "dft", "known_error": "In our tests on 74 crystals, none a known magnet or with a U, 83 quadrupole couplings lay typically 10% from the measured ones, but small ones can be far off, and in four salts with nearly degenerate d orbitals Fe's Mössbauer splittings were mostly 1.6 to 3 times too large."}, "notes": ["The gradients are for atoms at rest. Vzz is the tensor's principal value of largest size. A coupling is the size of eQVzz/h, for the isotope's tabulated quadrupole moment Q (Stone, IAEA, INDC(NDS)-0833, 2021). A site's number counts its element's sites in the structure's order.", "The gradients are those of the magnetic state, whose order, uneven filling of the orbitals or slight distortion can give a site a gradient or an asymmetry that the structure's symmetry forbids. Where it makes a site's atoms differ, the largest is given. An NQR line leaves out the hyperfine field of that order, which would split it.", "The remaining notes are on the crystal's structure and ground state.", "r²SCAN can give a metal moments that are too large, or that the real one lacks, and can choose the wrong order.", "r²SCAN's large moments on Cr made several metals' volumes over 5% too large in our tests."], "caution": "Some of these results are doubtful; see the notes after them.", "values": {"sites": {"Cr1": {"Vzz_1e21_V_per_m2": -0.78, "asymmetry": 0.67, "isotope": "53Cr", "quadrupole_coupling_size_MHz": 2.81, "highest_NQR_line_MHz": 1.51}, "Cr2": {"Vzz_1e21_V_per_m2": 1.26, "asymmetry": 0.68, "isotope": "53Cr", "quadrupole_coupling_size_MHz": 4.56, "highest_NQR_line_MHz": 2.45}, "Cr3": {"Vzz_1e21_V_per_m2": -0.37, "asymmetry": 0.76, "isotope": "53Cr", "quadrupole_coupling_size_MHz": 1.33, "highest_NQR_line_MHz": 0.725}, "Rh1": {"Vzz_1e21_V_per_m2": -3.79, "asymmetry": 0.73}, "Rh2": {"Vzz_1e21_V_per_m2": 5.04, "asymmetry": 0.14}, "As": {"Vzz_1e21_V_per_m2": 1.86, "asymmetry": 0.92, "Vzz_axis": "along c", "isotope": "75As", "quadrupole_coupling_size_MHz": 14.0, "highest_NQR_line_MHz": 7.9}}}, "structure": {"cell": {"a": 3.98, "b": 6.979, "c": 11.81}, "sites": [["Cr", "2a", 0, 0, 0], ["Cr", "4i", 0, 0, 0.3114], ["Cr", "4j", 0.5, 0, 0.1512], ["Rh", "4h", 0, 0.2188, 0.5], ["Rh", "8l", 0, 0.2674, 0.1669], ["As", "2d", 0.5, 0, 0.5]], "relaxed_in": "r²SCAN", "starting_structure": "a calculated one from the Alexandria database"}, "ground_state": {"method": "r²SCAN", "program": "dft", "energy_above_hull_meV_per_atom": 0, "magnetic_order": "antiferromagnetic"}, "notes_on_the_results": {"notes": ["By Löwdin's projections, As's p orbital along the axis of Vzz holds 1.18 electrons, and the two across it 1.18 each on average. These counts move charge from anions to cations, so they compare only between sites with like neighbours, and to about 0.03 electron. In our tests an imbalance of under 0.2 electron followed the gradient poorly.", "At Cr1, Cr2, Cr3, Rh1 and Rh2, a coarser mesh of k-points may change the gradient by up to a quarter, or by 0.04 × 10²¹ V/m² where it is small.", "Where the asymmetry is near 1, Vzz's sign and axis say little."]}, "run_times": {"this_property": ["r²SCAN single point with electric field gradients, 2 runs (24 atoms, spin-polarised): 97 s (270 k-points) and 3.2 min (576 k-points) on 16 vCPUs (AMD EPYC).", "r²SCAN single point (24 atoms, 270 k-points, spin-polarised): 2.2 min on 16 vCPUs (AMD EPYC).", "Together these used 1.9 vCPU-hours."]}}